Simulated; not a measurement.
{"formula": "Sc2Fe5CoB2", "space_group": "P4/mbm", "property": "orbital make-up of the electronic states", "method": {"name": "r²SCAN, with Löwdin's projections of the states", "program": "our DFT code", "known_error": "In our tests on 61 crystals, our DFT code and VASP agreed within 0.05 eV on a centre and 1 point on a share nine times in ten, but another choice of orbitals often changes a share by 10 to 60% of itself, and typically moves a centre by 0.1 eV, or by 0.3 for an early metal's d and 0.7 for a metal's p."}, "notes": ["Our DFT code projects the states on free atoms' orbitals, made orthogonal by Löwdin's method, and our own script averages over energy, so counts and shares are approximate.", "A shell's centre is the mean energy of the middle 80% of its filled states, over all its element's atoms, and its marks are the means around their 10% and 90% points. Its count includes its share of the bonds, so a formally empty shell has one too.", "Energies are from the Fermi level, and states are counted down to −12 eV, or −17 for Sc 3d and B 2p. A shell may have gaps between its marks, so its centre is a mean and needn't be a level. Weight in a distant band can pull a mark far out, and the centre too.", "Densities of states are of both spins, and are converged to about 5%, except beside narrow peaks and in dips. Those at the Fermi level are averaged over about 0.1 eV, so beside a steep edge they take in its tail.", "The rest of the states lies in shells that aren't named, such as most elements' outer s, or in no orbital, as between the atoms. Most metals' empty p shells aren't projected on, so their neighbours' counts and shares take in part of that weight.", "The d shell of Sc is wide enough to take in part of the neighbours' states, so its weight in the filled states and at the Fermi level can be too high.", "The remaining notes are on the crystal's structure and ground state.", "r²SCAN puts the magnetic metals Cr, Fe and Co too low in energy beside many of their compounds, so one that has been made can seem unstable, most of all where that element is among its competing phases.", "r²SCAN can give a metal moments that are too large, or that the real one lacks, and can choose the wrong order."], "structure": {"cell": {"a": 8.685, "c": 3.082}, "sites": [["Sc", "4g", 0.1713, 0.6713, 0], ["Fe", "2c", 0, 0.5, 0.5], ["Fe", "8j", 0.066, 0.2107, 0.5], ["Co", "2a", 0, 0, 0], ["B", "4g", 0.377, 0.877, 0]], "relaxed_in": "r²SCAN", "starting_structure": "a calculated one from the Alexandria database"}, "values": {"filled_shells": {"Sc 3d": {"electrons_per_atom": 2.0, "centre_eV": -2.5, "lower_mark_eV": -5.8, "upper_mark_eV": -0.6}, "Fe 3d": {"electrons_per_atom": 6.8, "centre_eV": -2.79, "lower_mark_eV": -4.7, "upper_mark_eV": -0.9}, "Co 3d": {"electrons_per_atom": 7.7, "centre_eV": -2.94, "lower_mark_eV": -4.7, "upper_mark_eV": -1.6}, "B 2p": {"electrons_per_atom": 2.8, "centre_eV": -3.81, "lower_mark_eV": -6.0, "upper_mark_eV": -1.4}}, "states_at_the_fermi_level_per_eV_per_atom": 0.69, "mean_states_per_eV_per_atom_in_ranges_from_the_fermi_level": {"−1.5 to 0 eV": 0.63, "−0.3 to 0 eV": 0.47, "0 to 0.3 eV": 0.8, "0 to 1.5 eV": 0.91}, "shares_at_the_fermi_level_percent": {"Fe 3d": 68, "Sc 3d": 10, "B 2p": 7, "Co 3d": 6, "the rest": 9}, "states_at_the_fermi_level_per_eV_per_atom_of_its_element": {"Sc 3d": 0.36, "Fe 3d": 0.94, "Co 3d": 0.41, "B 2p": 0.23}}, "ground_state": {"method": "r²SCAN", "program": "our DFT code", "energy_above_hull_meV_per_atom": 177, "magnetic_order": "ferromagnetic"}, "notes_on_the_results": {"notes": ["Within 1.5 eV of the Fermi level the density of states, per eV and atom and averaged over about 0.1 eV, is highest (1.46) at +1.25 eV. Within 1.5 eV of the Fermi level it is lowest (0.42) at −0.20 eV."]}, "run_times": {"this_property": ["Our DFT code, r²SCAN single point with density of states (20 atoms, 192 k-points, 1,344-point k-mesh for the density of states, spin-polarised): 2.6 min on 16 vCPUs (Intel Xeon)."]}}